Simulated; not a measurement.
{"formula": "CsF5", "space_group": "P6_3/mmc", "property": "electric field gradients and quadrupole couplings", "method": {"name": "r²SCAN", "program": "dft", "known_error": "In our tests on 74 crystals, 83 quadrupole couplings of various elements lay typically 10% from the measured ones, and within 25% four times in five, though small ones can be far off."}, "notes": ["The gradients are for atoms at rest. Vzz is the tensor's principal value of largest size. A coupling is the size of eQVzz/h, for the isotope's tabulated quadrupole moment Q (Stone, IAEA, INDC(NDS)-0833, 2021). A site's number counts its element's sites in the structure's order.", "The remaining notes are on the crystal's structure and ground state.", "DFT overbinds the F₃⁻ ion. In our test of the free ion, F⁻ and F₂ bind by 1.03 eV in CCSD(T), but by 1.76 in r²SCAN and 1.24 in HSE06. So a crystal that holds it can seem more stable than it is, by about that difference for each ion. In our tests on three salts of Br₃⁻ and I₃⁻, which are measured from the solid halogens, r²SCAN and HSE06 differed by under 0.1 eV, against 0.6 to 0.7 for those of F₃⁻.", "The gap of a halide in r²SCAN is typically 25 to 35% too narrow, by our tests."], "values": {"sites": {"Cs": {"Vzz_1e21_V_per_m2": -3.31, "asymmetry": 0.0, "Vzz_axis": "along c (towards a neighbouring F)", "isotope": "133Cs", "quadrupole_coupling_size_MHz": 0.275, "highest_NQR_line_MHz": 0.059}, "F1": {"Vzz_1e21_V_per_m2": 53.9, "asymmetry": 0.0}, "F2": {"Vzz_1e21_V_per_m2": 62.7, "asymmetry": 0.0}, "F3": {"Vzz_1e21_V_per_m2": 31.2, "asymmetry": 0.0}}}, "structure": {"cell": {"a": 5.454, "c": 9.145}, "sites": [["Cs", "2c", "1/3", "2/3", 0.25], ["F", "2d", "1/3", "2/3", 0.75], ["F", "4e", 0, 0, 0.1733], ["F", "4f", "1/3", "2/3", 0.5629]], "relaxed_in": "r²SCAN", "starting_structure": "a calculated one from the Alexandria database"}, "ground_state": {"method": "r²SCAN", "program": "dft", "energy_above_hull_meV_per_atom": 59, "magnetic_order": "none"}, "notes_on_the_results": {"notes": ["The remaining notes are on the crystal's structure and ground state.", "The crystal's relaxation began in space group P2_1/m with 12 atoms in the primitive cell, and ended within 0.03 Å of the higher symmetry of space group P6_3/mmc."]}, "run_times": {"this_property": ["r²SCAN single point with electric field gradients (12 atoms, 168 k-points): 21 s on 4 vCPUs (Intel Xeon)."]}}